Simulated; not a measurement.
{"formula": "PdIrTeO6", "space_group": "P-31c", "property": "vacancy", "of": {"defect": "Pd vacancy", "charge": 0}, "method": {"name": "r²SCAN supercell, relaxed in a fixed cell", "program": "dft", "known_error": "In 25 pure metals the vacancy's energy was 0.3 eV from the measured one on average and up to 1.1 eV off; no alloy or metallic compound was checked, and of magnetic compounds only two oxides, whose O vacancies were 0.3 and 0.9 eV too high."}, "notes": ["It is in a ferrimagnetic supercell of 72 atoms that repeats every 10.4 Å.", "In the compound the chemical potential of Pd is at most its element's, and wherever it is lower, the vacancy costs less by as much.", "The values leave out spin–orbit coupling.", "The remaining notes are on the crystal's structure and ground state.", "Without a U, r²SCAN can turn an insulating oxide or halide with moments into a metal.", "r²SCAN can give a metal moments that are too large, or that the real one lacks, and can choose the wrong order."], "structure": {"cell": {"a": 5.199, "c": 9.028}, "sites": [["Pd", "2b", 0, 0, 0], ["Ir", "2c", "1/3", "2/3", 0.25], ["Te", "2d", "2/3", "1/3", 0.25], ["O", "12i", -0.0039, 0.3583, 0.1322]], "relaxed_in": "r²SCAN", "starting_structure": "a calculated one from the Alexandria database"}, "values": {"formation_energy_with_its_atom_put_in_its_element_eV": 1.45, "the_same_with_no_atom_moved_eV": 1.9, "element_as": "fcc Pd (space group Fm-3m, ferromagnetic in r²SCAN, unlike the real metal; the moments lower that metal by about 10 meV per Pd atom)", "change_of_net_moment_muB": -4.0}, "ground_state": {"method": "r²SCAN", "program": "dft", "energy_above_hull_meV_per_atom": 86, "magnetic_order": "ferrimagnetic"}, "notes_on_the_results": {"notes": ["Relaxing moves the nearest atoms: 6 O by 0.07 Å outwards.", "A learned potential (PET-OMat) gave DFT its first guess, and found no other low minimum by pushing the atoms around this vacancy.", "The remaining notes are on the crystal's structure and ground state.", "Spin–orbit coupling takes the ground state's density of states at the Fermi level from 0.34 to 0.26 per eV per atom."]}, "run_times": {"this_property": ["The learned potential PET-OMat, relaxations of a supercell with a vacancy (71 atoms, 1 defect position): 77 s on 16 vCPUs (AMD EPYC).", "r²SCAN relaxation in a fixed cell, 2 runs (3×3×3 k-mesh, spin-polarised, 5 steps): 73 s (71 atoms) and 90 s (72 atoms) on 16 vCPUs (AMD EPYC).", "r²SCAN single point, 4 runs (spin-polarised): from 10 s (18 atoms, 108 k-points) to 8.0 min (71 atoms, 6×6×6 k-mesh) on 16 vCPUs (AMD EPYC), summing to 10 min.", "Together these used 3.7 vCPU-hours.", "Its runs, timed or not, include those on the perfect crystal, but not any shared ones behind its element's energy."]}}